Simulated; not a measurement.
{"formula": "Sr2CaO3", "space_group": "P-3m1", "property": "Seebeck coefficient against doping and temperature", "of": {"carriers": "electrons"}, "method": {"name": "Boltzmann equation at a constant relaxation time, on r²SCAN's bands with spin–orbit coupling", "program": "The DFT code and BoltzTraP2 26.3.1", "known_error": "In our only tests with gaps over 1 eV in r²SCAN, on three oxides and TiCoSb, whose gaps reach 2.2 eV, it fell short of all 14 measured coefficients, typically by a third. Our checks add no k-points between the lines that a note describes, so a value can occasionally be off by several times what they show, above all where many bands cross near an edge, as in a supercell."}, "notes": ["Each mass is that of one parabolic band with as many electrons and the same conductivity or Seebeck coefficient.", "The values without an axis are for grains of all orientations side by side.", "While one sign of carrier conducts, the coefficient depends on how the relaxation time changes with energy, and not on its length. The second set of values has scattering in proportion to the density of states, which in doped crystals missed measurements by more, nearly always falling short, and sometimes had the wrong sign.", "The highest power factor is sought among the dopings of 10¹⁷ to 10²¹ per cm³ that give the coefficient the carriers' own sign, and leave the Fermi level within 0.5 eV of the gap.", "Doping only moves the Fermi level in the static crystal's bands, which is crude at 10²¹ per cm³. Phonon drag and polarons are left out, and whether the crystal can be so doped or so heated isn't calculated.", "The remaining notes are on the crystal's structure and ground state.", "The gap in r²SCAN is typically 20 to 30% too narrow, by our tests."], "values": {"net_doping_per_cm3": [1e+18, 1e+19, 1e+20, 1e+21], "seebeck_coefficient_microvolt_per_K": {"300 K": [-523, -327, -145, -36], "600 K": [-612, -414, -222, -72], "900 K": [-663, -465, -270, -104]}, "seebeck_coefficient_with_scattering_by_density_of_states_microvolt_per_K": {"300 K": [-480, -284, -112, -21], "600 K": [-567, -370, -181, -44], "900 K": [-617, -420, -226, -68]}, "seebeck_coefficient_by_axis_microvolt_per_K": {"a": {"300 K": [-524, -327, -146, -36], "600 K": [-612, -414, -222, -71], "900 K": [-663, -465, -270, -104]}, "c": {"300 K": [-522, -325, -144, -37], "600 K": [-611, -413, -221, -73], "900 K": [-663, -465, -270, -103]}}, "conductivity_over_relaxation_time_1e18_per_ohm_m_s": {"300 K": [0.052, 0.52, 5.2, 49], "600 K": [0.052, 0.52, 5.2, 49], "900 K": [0.051, 0.51, 5.1, 48]}, "conductivity_over_relaxation_time_by_axis_1e18_per_ohm_m_s": {"a": {"300 K": [0.053, 0.53, 5.3, 50], "600 K": [0.052, 0.52, 5.2, 50], "900 K": [0.052, 0.52, 5.1, 49]}, "c": {"300 K": [0.051, 0.51, 5.1, 48], "600 K": [0.05, 0.5, 5.0, 48], "900 K": [0.049, 0.49, 4.9, 47]}}, "fermi_level_above_the_conduction_band_bottom_eV": {"300 K": [-0.09, -0.03, 0.05, 0.28], "600 K": [-0.24, -0.12, 0.02, 0.28], "900 K": [-0.4, -0.23, -0.03, 0.26]}, "conductivity_mass_in_electron_masses": {"300 K": [0.54, 0.54, 0.54, 0.57], "600 K": [0.55, 0.55, 0.55, 0.58], "900 K": [0.55, 0.55, 0.56, 0.58]}, "seebeck_mass_in_electron_masses": {"300 K": [1.3, 1.3, 1.3, 1.2], "600 K": [1.2, 1.2, 1.2, 1.2], "900 K": [1.2, 1.2, 1.2, 1.2]}, "highest_power_factor_over_relaxation_time_1e10_W_per_m_K2_s": {"300 K": 11, "600 K": 30, "900 K": 53}, "doping_at_that_power_factor_per_cm3": {"300 K": 1e+20, "600 K": 3e+20, "900 K": 6e+20}, "seebeck_coefficient_at_that_power_factor_microvolt_per_K": {"300 K": -132, "600 K": -139, "900 K": -136}, "gap_of_these_bands_eV": 3.83}, "structure": {"cell": {"a": 3.561, "c": 8.746}, "sites": [["Sr", "2d", "1/3", "2/3", 0.327], ["Ca", "1a", 0, 0, 0], ["O", "1b", 0, 0, 0.5], ["O", "2d", "1/3", "2/3", 0.8459]], "relaxed_in": "r²SCAN", "starting_structure": "a calculated one from the Open Quantum Materials Database"}, "ground_state": {"method": "r²SCAN", "program": "dft", "energy_above_hull_meV_per_atom": 25, "magnetic_order": "none"}, "notes_on_the_results": {"notes": ["The bands have a gap of 3.83 eV, against a gap of 3.85 eV without spin–orbit coupling.", "Within 0.3 eV of their bottom, the conduction bands have minima at M (3 valleys). Valleys with a barrier of under 15 meV between them count as one. Where two bands cross, the interpolation can make the crossing look like a valley.", "The sums count the calculated bands' states within 1.2 eV of the band edges, with BoltzTraP2's limit on the Fermi function's argument (fd._FD_XMAX) set to 60. For the second set, our script finds the mean squared velocity at each energy in bins of 0.005 meV, on up to eight randomly shifted k-meshes.", "BoltzTraP2 interpolated the bands from 432 k-points that symmetry leaves distinct, and misses further points near the edges by about 2 meV. The crystal's lattice planes lie up to 8.7 Å apart, so each k-point near a band edge was put on a line of 20 across the zone, at right angles to those planes. As a check, the sums were repeated with lines of half as many, and with a Fourier series that is smoother from one line to the next, each time with other random shifts. That changes the given tables of Seebeck coefficients and conductivities by 1% or less, with a coefficient's size taken as at least 86 μV/K and at most 500."]}, "run_times": {"this_property": ["r²SCAN+SOC single point with band energies, 2 runs (6 atoms, 144 k-points): 7 s (bands at 60 k-points) and 12 s (bands at 98 k-points) on 16 vCPUs (AMD EPYC).", "r²SCAN+SOC single point with band energies, 2 runs (6 atoms, 144 k-points, bands at 160 k-points): 41 to 42 s each on 4 vCPUs (Intel Xeon).", "BoltzTraP2, band interpolation and Boltzmann transport, 3 runs (6 atoms, 10 bands): from 14 s (222 irreducible k-points) to 22 s (432 irreducible k-points) on 4 vCPUs (AMD EPYC), summing to 57 s.", "BoltzTraP2, band interpolation and search for valleys (6 atoms, 10 bands, 118 irreducible k-points): 2 s on 4 vCPUs (AMD EPYC).", "Together these used 15 vCPU-minutes."]}}